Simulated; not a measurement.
{"formula": "PrNi4Cd", "space_group": "F-43m", "property": "surface energy and work function", "of": {"face": "(1 1 1)", "terminations": ["half a plane of Cd, with Ni at 0.49 Å beneath it as cut", "half a plane of Cd, with 3 Ni at 1.53 Å beneath it as cut"]}, "method": {"name": "r²SCAN on a slab", "program": "our DFT code", "known_error": "In our r²SCAN tests on four faces of Fe and Ni, work functions were 0.25 to 1.0 eV too low, and Fe's mean surface energy matched measurement; other magnets' are untested."}, "notes": ["The slab was started in the crystal's magnetic order, and no other was tried at the face.", "The surface stress is rough: in our test on one face of a metal, it went from 0.8 to 1.9 N/m with the mesh and the thickness.", "The cut leaves half of one plane on each side, and a face that ends in a whole plane can have very different values.", "The cut breaks 27.5 Ni–Cd (2.94 Å), 13.8 Ni–Ni (2.47 Å), 13.8 Pr–Ni (2.94 Å) and 9.2 Pr–Cd (3.07 Å) bonds per nm², for the two new faces together.", "The slab's two sides differ, so its energy and stress are their means, and any pair of numbers is in the order of the terminations.", "The slab is bare and stoichiometric. A learned potential (PET-OMat) chose its cut and starting positions, from which r²SCAN relaxed it, with its middle held. A reconstruction may have been missed, and no other thickness was tried.", "The remaining notes are on the crystal's structure and ground state.", "Pr is calculated as trivalent, with its 4f electrons held in the core, so their moment and levels are left out. Its PAW file is pslibrary's, regenerated with an added f projector that was set by agreement with VASP."], "caution": "The crystal's structure or ground state is in some doubt; see the notes after the results.", "values": {"mean_surface_energy_J_per_m2": 1.62, "work_function_eV": [3.82, 4.15], "mean_tensile_surface_stress_averaged_over_directions_N_per_m": 1.4, "outer_atoms_move_out_from_slab_middle_A": [{"Cd": -0.1}, {"Cd": -0.12}]}, "structure": {"cell": {"a": 7.092}, "sites": [["Pr", "4a", 0, 0, 0], ["Ni", "16e", 0.6232, 0.6232, 0.6232], ["Cd", "4c", 0.25, 0.25, 0.25]], "relaxed_in": "r²SCAN", "starting_structure": "a calculated one from the Materials Project", "slab": {"atoms": 36, "thickness_A": 12.3, "surface_cell": {"a": 5.01, "b": 8.69, "gamma": 90.0}}}, "ground_state": {"method": "r²SCAN", "program": "our DFT code", "energy_above_hull_meV_per_atom": 12, "magnetic_order_without_4f_moments": "ferromagnetic"}, "notes_on_the_results": {"notes": ["Another cut of this face gives 1.69 J/m², as the mean of its two sides.", "The remaining notes are on the crystal's structure and ground state.", "DFT often gives a metal weak moments, outside its 4f shells, that the real one lacks, so this one's may not be real. In the real crystal, ordered 4f spins can induce such weak moments, and set their order."]}, "run_times": {"this_property": ["The learned potential PET-OMat, first guess at the structure, which DFT may not use (6 atoms): 6 s on 4 vCPUs (Intel Xeon).", "The learned potential PET-OMat, screening and relaxations of candidate slabs, 3 runs (at most 96 atoms): from 28 s (1 face) to 2.5 min (7 faces) on 16 vCPUs (AMD EPYC), summing to 3.5 min.", "Our DFT code, r²SCAN relaxation in a fixed cell, 7 runs (spin-polarised, cell with vacuum): from 79 s (18 atoms, 64 k-points, 4 steps) to 14 min (60 atoms, 20 k-points, 5 steps) on 16 vCPUs (Intel Xeon), summing to 34 min.", "Our DFT code, r²SCAN single point, 11 runs (spin-polarised): from 59 s (18 atoms, 121 k-points, cell with vacuum) to 17 min (60 atoms, 42 k-points, cell with vacuum) on 16 vCPUs (Intel Xeon), summing to 62 min.", "Our DFT code, r²SCAN single point, 2 runs (6 atoms, spin-polarised): 6.4 min (1,936 k-points) and 7.6 min (2,299 k-points) on 4 vCPUs (Intel Xeon).", "Together these used 28 vCPU-hours.", "These runs were for 7 cuts of its faces together."]}}